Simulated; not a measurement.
{"formula": "C10H14B2Cl4MnN2O4", "space_group": "P-1", "property": "orbital make-up of the electronic states", "method": {"name": "r²SCAN+rVV10, with Löwdin's projections of the states", "program": "our DFT code", "known_error": "In our tests on 61 crystals, our DFT code and VASP agreed within 0.05 eV on a centre and 1 point on a share nine times in ten, but another choice of orbitals often changes a share by 10 to 60% of itself, and typically moves a centre by 0.1 eV, or by 0.3 for an early metal's d and 0.7 for a metal's p."}, "notes": ["Our DFT code projects the states on free atoms' orbitals, made orthogonal by Löwdin's method, and our own script averages over energy, so counts and shares are approximate.", "A shell's centre is the mean energy of the middle 80% of its filled states, over all its element's atoms, and its marks are the means around their 10% and 90% points. Its count includes its share of the bonds, so a formally empty shell has one too.", "Energies are from the valence-band top, and states are counted down to −12 eV. A shell may have gaps between its marks, so its centre is a mean and needn't be a level. Weight in a distant band can pull a mark far out, and the centre too.", "The shares of the highest filled and the lowest empty state are means over any states that are degenerate with them. Those within 0.3 eV can differ, since a flatter band nearby can outweigh that state.", "The rest of the states lies in shells that aren't named, such as most elements' outer s, or in no orbital, as between the atoms. Most metals' empty p shells aren't projected on, so their neighbours' counts and shares take in part of that weight.", "The remaining notes are on the crystal's structure and ground state.", "Without a U, the gap in r²SCAN+rVV10 of a compound with moments on an open d shell can be several times too narrow.", "r²SCAN+rVV10 can choose the wrong magnetic order, or give one to a crystal that really has none."], "caution": "Some of these results are doubtful; see the notes after them.", "structure": {"cell": {"a": 3.678, "b": 7.844, "c": 13.992, "alpha": 84.79, "beta": 81.95, "gamma": 79.9}, "sites": [["N", "2i", 0.4796, 0.3816, 0.7826], ["H", "2i", 0.0509, 0.0438, 0.309], ["H", "2i", 0.1118, 0.1102, 0.5451], ["H", "2i", 0.3057, 0.5137, 0.4508], ["H", "2i", 0.325, 0.2258, 0.2009], ["H", "2i", 0.4069, 0.2774, 0.827], ["H", "2i", 0.5075, 0.7559, 0.3369], ["H", "2i", 0.4759, 0.5213, 0.9006], ["Mn", "1a", 0, 0, 0], ["B", "2i", 0.1855, 0.1925, 0.4078], ["C", "2i", 0.303, 0.3469, 0.3361], ["C", "2i", 0.356, 0.499, 0.3738], ["C", "2i", 0.3605, 0.3386, 0.2357], ["C", "2i", 0.4639, 0.6345, 0.3131], ["C", "2i", 0.4725, 0.4767, 0.1774], ["O", "2i", 0.0682, 0.0524, 0.3782], ["O", "2i", 0.2005, 0.2055, 0.5029], ["Cl", "2i", 0.0913, 0.0398, 0.8148], ["Cl", "2i", 0.397, 0.2248, 0.0029]], "relaxed_in": "r²SCAN+rVV10", "starting_structure": "a measured one from the Crystallography Open Database"}, "values": {"filled_shells": {"N 2p": {"electrons_per_atom": 2.8, "centre_eV": -7.48, "lower_mark_eV": -10.7, "upper_mark_eV": -3.9}, "H 1s": {"electrons_per_atom": 0.5, "centre_eV": -7.62, "lower_mark_eV": -10.5, "upper_mark_eV": -4.8}, "Mn 3d": {"electrons_per_atom": 5.2, "centre_eV": -1.93, "lower_mark_eV": -3.6, "upper_mark_eV": -0.1}, "B 2p": {"electrons_per_atom": 1.2, "centre_eV": -6.48, "lower_mark_eV": -9.5, "upper_mark_eV": -4.2}, "C 2p": {"electrons_per_atom": 2.6, "centre_eV": -5.97, "lower_mark_eV": -9.2, "upper_mark_eV": -3.0}, "O 2p": {"electrons_per_atom": 4.9, "centre_eV": -5.83, "lower_mark_eV": -9.9, "upper_mark_eV": -3.5}, "Cl 3p": {"electrons_per_atom": 5.7, "centre_eV": -2.47, "lower_mark_eV": -3.9, "upper_mark_eV": -1.3}}, "shares_within_0.3_eV_of_the_valence_band_top_percent": {"Mn 3d": 51, "Cl 3p": 45, "the rest": 2}, "shares_within_0.3_eV_of_the_conduction_band_bottom_percent": {"C 2p": 64, "N 2p": 21, "B 2p": 7, "O 2p": 5, "the rest": 3}, "shares_of_the_highest_filled_state_percent": {"Mn 3d": 50, "Cl 3p": 47, "the rest": 2}, "shares_of_the_lowest_empty_state_percent": {"C 2p": 62, "N 2p": 21, "B 2p": 7, "O 2p": 5, "the rest": 4}}, "ground_state": {"method": "r²SCAN+rVV10", "program": "our DFT code", "energy_above_hull_meV_per_atom": 183, "magnetic_order": "antiferromagnetic"}, "notes_on_the_results": {"notes": ["What a shell has below the lowest energy that is counted, as in the 2s bands of N, O and F, is left out, so its count can be short. That limit may run through a band here, so the marks and centres of N 2p and H 1s may depend on it."]}, "run_times": {"this_property": ["Our DFT code, r²SCAN+rVV10 single point with density of states (148 atoms, 3×3×3 k-mesh, 120-point k-mesh for the density of states, spin-polarised): 18 min on 16 vCPUs (AMD EPYC)."]}}